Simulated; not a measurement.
{"fragment": "SiBrCl", "formula": "SiBrCl", "face": "TaSi₂(10-12)", "about": "Part of a network of reactions for the thermal atomic layer deposition of TaSi2 on itself. The slab was cut from the crystal at rev-vdW-DF2's lattice (a = 4.800, c = 6.586 Å), and is 7.6 Å thick, with its lowest 52% of atoms held and Si outermost. In rev-vdW-DF2 it had the lowest surface energy of 24 endings of 6 low-index faces that aren't polar, each in its smallest cell, at chemical potentials midway between those of the film's equilibria with its two neighbouring solids. In rev-vdW-DF2's tests of this slab with Cl, CO and an adatom, a finer k-mesh than the energies' moved an energy of adsorption by up to 0.009 eV (0.6%), a wider cell (where the site was the same) by 0.01 eV (0.7%), and more held layers by 0.06 eV (3.8%), where the percentages are of those energies' mean size.", "method": "Plane-wave PAW DFT. rev-vdW-DF2 made the structures and vibrations, from starts that learned potentials proposed, and r²SCAN+rVV10, optB88-vdW and RPBE are single points on those structures. optB88-vdW is close kin to rev-vdW-DF2, so their agreement shows little, and RPBE has no dispersion, so it binds large fragments too weakly. A star marks what is adsorbed. Each fragment is alone in its cell on a clean face, where a film that grows is crowded and rough. Energies are electronic, with no zero-point energy unless they say so. The slab is Ta27Si60, with its lowest 45 atoms held, in a cell of 1.53 nm² by 25 Å, with a dipole correction. Its k-mesh is 2×2 shifted for structures and 3×3 shifted for energies, which are extrapolated from a Gaussian smearing of 0.2 eV. Each energy had a search for lower electronic states. rev-vdW-DF2's also tested for a magnet, and the other methods have spin only where it found one. Free molecules and solids were relaxed in rev-vdW-DF2 too, in cells and meshes of their own, and each method has one cutoff for them and the slab. Atoms count as bonded within 1.22 times the sum of their covalent radii plus 0.1 Å, and hollows of different stacking aren't told apart. Wavenumbers are with the slab held still, so by the reduced mass the stretch of a bond to one of its atoms is too low, by up to about half where that atom is much the lighter.", "search": "The learned potential PET-MAD relaxed 112 starts, which were made by docking it at random sites. It then tried 64 changes to the lowest. Another learned potential relaxed 144 more starts. DFT relaxed 5 of the proposed structures.", "known_errors": ["Against 9 binding energies of H, O and small molecules on Ru, Rh and Ir, derived from measurements, the mean absolute error was 0.33 eV (29% of the mean size) in rev-vdW-DF2, 0.49 (43%) in r²SCAN+rVV10, 0.33 (29%) in optB88-vdW and 0.29 (25%) in RPBE. In rev-vdW-DF2, all of them were too strong. RPBE's error is mostly that of NH₃ and two alkanes, which it binds too weakly or not at all. In rev-vdW-DF2, 7 differences between them of over 0.2 eV (0.61 on average) were 25% off, and 100% had the right sign. So rev-vdW-DF2 missed our pass mark (0.2 eV and 25%, with differences under 50% off and 85% right in sign). Trends between faces are barely tested. No measured case had a halogen, a precursor or a large ligand, or was on Mo or a compound.", "A random 75 early fragments were searched again, about three times as hard and from another seed. In rev-vdW-DF2 that found a state over 0.1 eV lower (3% of a mean formation energy) in 6 of them, by at most 0.8 eV. The larger ones among them had had about 50 to 65 starts on PET-MAD, where later ones have 112."], "first_starts_that_became_something_else_on_PET-MAD": {"SiCl* + Br*": 20, "SiBr* + Cl*": 9, "Br* + Cl* + Si*": 6}, "formation_energy_eV": {"reaction": "HCl(g) + SiH4(g) + HBr(g) → SiBrCl* + 3 H2(g)", "rev-vdW-DF2": -2.22, "r²SCAN+rVV10": -2.28, "optB88-vdW": -2.25, "RPBE": -1.46, "range": "0.82 eV, 40% of their mean size (0.06 eV without RPBE)", "signs": "agree"}, "in_rev-vdW-DF2": {"bonded": "Si to 1 Si and 1 Ta", "bonds_to_the_slab_Å": {"Si2–Si(s)": [2.4], "Si2–Ta(s)": [2.56]}, "own_bonds_Å": {"Cl1–Si2": 2.08, "Si2–Br3": 2.26}, "bader_charge_e": -0.2, "bader_charges_e": {"Cl1": -0.73, "Si2": 1.17, "Br3": -0.64}, "work_function_eV": {"clean": 4.94, "with_it": 5.17}, "d_band_centre_of_the_bonded_atoms_when_clean_eV": 0.62, "largest_move_of_a_slab_atom_Å": 0.2, "wavenumbers_cm-1": "26 39 58 86 116 176 206 417 505", "poses_and_their_eV_above_it_on_the_structures_mesh": [["Si to 1 Si and 1 Ta", 0.0], ["Si to 1 Si and 1 Ta; Br to 1 Ta", 0.04], ["Si to 1 Si and 1 Ta; Br to 1 Ta", 0.07], ["Cl to 1 Ta; Si to 1 Si and 1 Ta", 0.1]], "structure_Å": "Cl1 0.00 0.00 3.06; Si2 1.03 1.11 1.63; Br3 2.78 1.98 2.77; Ta(s) 0.24 1.65 -0.75; Si(s) 1.88 -0.42 -0.02"}, "run_times": ["a search for a fragment's poses with the learned potential PET-MAD (90 atoms): 664 s on 16 vCPUs (AMD EPYC).", "relaxations with a learned potential, and not DFT (90 atoms): 13 s on one shared H100.", "rev-vdW-DF2 relaxation of a slab, 6 runs (87 to 90 atoms): 36 to 157 s each on 16 vCPUs (AMD EPYC).", "rev-vdW-DF2 single point on a slab, with a search for lower electronic states, 3 runs (87 to 90 atoms): 24 to 533 s each on 16 vCPUs (AMD EPYC).", "r²SCAN+rVV10 single point on a slab, with a search for lower electronic states, 2 runs (87 to 90 atoms): 135 to 263 s each on 16 vCPUs (AMD EPYC).", "optB88-vdW single point on a slab, with a search for lower electronic states, 2 runs (87 to 90 atoms): 43 to 90 s each on 16 vCPUs (AMD EPYC).", "RPBE single point on a slab, with a search for lower electronic states, 2 runs (87 to 90 atoms): 48 to 65 s each on 16 vCPUs (AMD EPYC).", "rev-vdW-DF2 force constants of an adsorbate by finite differences in the DFT code (90 atoms): 436 s on 16 vCPUs (AMD EPYC)."]}